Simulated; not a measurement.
{"reaction": "MoCl4 + H2 → MoHCl3 + HCl", "what": "Exchange of Cl in molybdenum tetrachloride with H2, in the gas", "about": "Each species is calculated as one uncharged molecule in vacuum, in its lowest form found, whatever its form in a real solid, liquid or vapour. Molecules are chosen to fill series, and some have never been made.", "series": ["Exchange of Cl in MCl4 with H2, in the gas", "Exchange of X in MoX4 with H2, in the gas", "Exchange of Cl in MoCl4 with a co-reactant, in the gas"], "method": {"program": "The DFT code, in Gaussian basis sets, with all electrons and scalar relativity (X2C).", "structures": "Shapes, conformers and spins were searched with the learned potential OrbMol-v2. The lowest few of each spin were then relaxed in PBE0-D3(BJ), which also gave the harmonic vibrations. That used x2c-TZVPPall on C and H, and the energies' basis on other atoms.", "energies": "Single points on those structures, each with a search for lower electronic states, in x2c-TZVPPall (quadruple zeta from K on) with added diffuse functions, and with no counterpoise correction. Open shells are unrestricted, and so is a singlet where that lowers it. Each species has the spin that is lowest in ωB97M-V, which is the main method. ωB97M(2) is a double hybrid. Its second-order term can fail badly for a partly filled d shell, above all in the first row.", "CCSD(T)": "On restricted Hartree–Fock orbitals, in x2c-TZVPPall, plus MP2's change on going to x2c-QZVPPall with added diffuse functions. Hf to Hg instead have cc-pwCVTZ-PP and cc-pwCVQZ-PP, with core potentials. The valence is correlated, with any shells just under it, and the rest is frozen. It isn't extrapolated to a complete basis.", "thermal_terms": "An ideal gas at 1 bar, of rigid rotors with PBE0-D3(BJ)'s unscaled harmonic vibrations. The entropy of modes under about 100 cm⁻¹ is damped by Grimme's formula. Only one conformer counts, so entropies and free energies of floppy molecules are rough. All the methods share these terms, and the spin–orbit shift.", "charges_and_bond_orders": "Intrinsic charges and spin populations come from the DFT code's own form of intrinsic atomic orbitals, and bond orders are Wiberg–Mayer indices in similar orbitals.", "spin_orbit_coupling": "Its shift is that of self-consistent two-component PBE0, in a triple-zeta basis with spin–orbit core potentials on heavy atoms. A light degenerate radical has its first-order lowering instead, and a free F, Cl or Br atom has its hydride's shift plus that lowering (an atom's from the DFT code's built-in PBE atom)."}, "check_against_measurements": "This reaction counts as unchecked, as the check had too few cases like it. On 30 measured exchange enthalpies (nearly all the mean, per ligand, of replacing all of a centre's halides, methyls or hydrides with HF or water), ωB97M-V is off by a mean of 5 kJ/mol (11%), and passes the marks that were set beforehand.", "check_of_the_search": "Of 139 random reactions that were searched again, with 2.5 times the effort and other random starts, 0 of 263 species and 2 of 32 saddles came out over 4 kJ/mol lower. The largest fall in a barrier was 41 kJ/mol (13%). The reaction enthalpies moved by a mean of 0.1 kJ/mol (0.04%). That leaves out 1 whose repeat hadn't ended.", "products_less_reactants": {"enthalpy_at_298_K_kJ_per_mol": {"ωB97M-V": 87.8, "PBE0-D3(BJ)": 95.9, "r²SCAN-D4": 108.4, "ωB97M(2)": 97.4, "CCSD(T)": 87.8}, "agreement": "The 5 values agree on its sign. They span 21 kJ/mol, or 23% of ωB97M-V's.", "its_parts_kJ_per_mol": {"ωB97M-V electronic energy": 85.7, "spin–orbit shift": 0.1, "PBE0-D3(BJ) zero-point energy": 5.3, "heating to 298 K": -3.3}, "PBE0-D3(BJ)_entropy_at_298_K_J_per_mol_K": 38, "ωB97M-V_Gibbs_energy_at_1_bar_kJ_per_mol": {"298 K": 76, "500 K": 68, "700 K": 60}, "D3(BJ)_dispersion's_part_of_PBE0's_value_kJ_per_mol": 5.7}, "barrier": {"path": "One step, in the reactant's spin, in which one molecule of the co-reactant binds to the centre, and passes a hydrogen to the leaving ligand's donor atom. No other mechanism was searched, and one may be faster. Oxidative addition followed by reductive elimination, a common path on a centre with d electrons to spare, wasn't searched.", "search": "It's the lowest found in 16 tries with the learned potential OrbMol-v2, refined in PBE0-D3(BJ). It was followed downhill to both sides in PBE0-D3(BJ) too.", "check_against_measurements": "This kind of step is unchecked, as the check had no such case. A check on 9 measured activation energies (of β-hydride elimination from alkyls of B, Al and Ga, and of the decay of SiH4, Si2H6 and GeH4) missed its marks, as only 5 gave a saddle in PBE0. With ωB97M-V added for such saddles, 9 of the same cases give one, and ωB97M-V is off by a mean of 10 kJ/mol (6.3%), and most on Si2H6, whose saddle lies under its products. Its changes between like molecules are 83% off, and too few are clear for a verdict.", "from_the_separate_reactants_to_the_saddle_without_tunnelling": {"enthalpy_at_298_K_kJ_per_mol": {"ωB97M-V": 129.6, "PBE0-D3(BJ)": 116.3, "r²SCAN-D4": 120.3, "ωB97M(2)": 131.1, "CCSD(T)": 129.5}, "agreement": "The 5 values agree on its sign. They span 15 kJ/mol, or 11% of ωB97M-V's.", "its_parts_kJ_per_mol": {"ωB97M-V electronic energy": 128.6, "spin–orbit shift": 0.1, "PBE0-D3(BJ) zero-point energy": 8.4, "heating to 298 K": -7.3}, "PBE0-D3(BJ)_entropy_at_298_K_J_per_mol_K": -103, "ωB97M-V_Gibbs_energy_at_1_bar_kJ_per_mol": {"298 K": 160, "500 K": 181, "700 K": 203}, "D3(BJ)_dispersion's_part_of_PBE0's_value_kJ_per_mol": -5.7}, "saddle_in_PBE0-D3(BJ)": {"imaginary_wavenumber_cm⁻¹": 458, "breaking": [{"bond": "H–H", "length_Å": 0.992, "order": 0.39}, {"bond": "Mo–Cl", "length_Å": 2.541, "order": 0.48}], "forming": [{"bond": "Cl–H", "length_Å": 1.618, "order": 0.39}, {"bond": "Mo–H", "length_Å": 1.789, "order": 0.44}], "moving_hydrogen's_intrinsic_charge_e": 0.16, "centre's_intrinsic_charge_e": 1.07, "atoms_Å": "Mo 0.000 0.000 0.000; Cl 0.406 1.227 -1.851; Cl -0.676 -0.513 2.395; Cl 2.016 -0.844 0.446; Cl -1.630 -1.356 -0.693; H -0.472 1.514 0.828; H -0.618 0.884 1.580"}}, "rates": {"method": "Transition-state theory for this one path, with no tunnelling or recrossing, for a free precursor molecule in 100 Pa of the co-reactant. It's capped where the step or its reverse would outrun the collisions of hard spheres 5 Å across. Oxidative addition followed by reductive elimination, a common path on a centre with d electrons to spare, wasn't searched. It's the forward rate alone, in the high-pressure limit, so a small molecule at a reactor's pressure can be far slower, and a surface far faster. The rates aren't checked against measurements, and an error of 10 kJ/mol changes one 8-fold at 300 °C. The methods share their entropies, whose error can be tenfold too, and isn't in the spread.", "200 °C": {"log10_of_the_rate_per_s": {"ωB97M-V": -9.7, "PBE0-D3(BJ)": -8.2, "r²SCAN-D4": -8.7, "ωB97M(2)": -9.9, "CCSD(T)": -9.7}, "spread_across_methods_in_powers_of_ten": 1.6, "in_ωB97M-V": {"set_by": "the saddle", "ΔH_kJ_per_mol": 127, "log10_of_the_prefactor_of_exp(−ΔH/RT)_per_s": 4.3}}, "300 °C": {"log10_of_the_rate_per_s": {"ωB97M-V": -7.1, "PBE0-D3(BJ)": -5.9, "r²SCAN-D4": -6.3, "ωB97M(2)": -7.3, "CCSD(T)": -7.1}, "spread_across_methods_in_powers_of_ten": 1.3, "in_ωB97M-V": {"set_by": "the saddle", "ΔH_kJ_per_mol": 126, "log10_of_the_prefactor_of_exp(−ΔH/RT)_per_s": 4.4}}, "400 °C": {"log10_of_the_rate_per_s": {"ωB97M-V": -5.3, "PBE0-D3(BJ)": -4.3, "r²SCAN-D4": -4.6, "ωB97M(2)": -5.5, "CCSD(T)": -5.3}, "spread_across_methods_in_powers_of_ten": 1.1, "in_ωB97M-V": {"set_by": "the saddle", "ΔH_kJ_per_mol": 126, "log10_of_the_prefactor_of_exp(−ΔH/RT)_per_s": 4.4}}}, "species": [{"species": "MoCl4", "name": "molybdenum tetrachloride", "formula": "Cl4Mo", "spin": "triplet", "⟨S²⟩_in_ωB97M-V": 2.01, "spins_tried": ["singlet", "triplet"], "electronic_energies_of_other_low_spins_over_this_one_kJ_per_mol": {"broken-symmetry singlet (a mixture of spins, with ⟨S²⟩ = 1.00 in ωB97M-V)": {"ωB97M-V": 30.9, "PBE0-D3(BJ)": 34.4, "r²SCAN-D4": 39.8, "ωB97M(2)": 31.2}}, "starts_relaxed": {"by the learned potential": 22, "by DFT, until clearly higher": 10}, "in_PBE0-D3(BJ)": {"bonds_to_the_centre": [{"ligand": "Cl", "count": 4, "distances_Å": {"Mo–Cl": 2.228}, "bond_order": 1.01, "relaxed_force_constant_N_per_m": 279, "ligand's_intrinsic_charge_e": -0.28}], "angles_degrees": {"Cl–Mo–Cl": [109, 110]}, "centre's_charge_e": {"intrinsic": 1.14, "Bader": 1.87}, "centre's_intrinsic_spin_population": 1.71, "dipole_moment_D": 0.0, "highest_filled_level_eV": -7.31, "orbital_gap_eV": 3.83, "zero_point_energy_kJ_per_mol": 13.1, "entropy_at_298_K_J_per_mol_K": 372, "strongest_harmonic_infrared_bands_[cm⁻¹,km/mol]": [[439, 296]], "atoms_Å": "Mo 0.000 0.000 0.000; Cl -0.144 1.817 -1.281; Cl -1.178 0.308 1.866; Cl 2.133 -0.372 0.525; Cl -0.811 -1.754 -1.109"}}, {"species": "H2", "name": "hydrogen", "formula": "H2", "smiles": "[H][H]", "spin": "singlet"}, {"species": "MoHCl3", "name": "trichlorohydridomolybdenum", "formula": "HCl3Mo", "spin": "triplet", "⟨S²⟩_in_ωB97M-V": 2.013, "spins_tried": ["singlet", "triplet"], "electronic_energies_of_other_low_spins_over_this_one_kJ_per_mol": {"broken-symmetry singlet (a mixture of spins, with ⟨S²⟩ = 1.00 in ωB97M-V)": {"ωB97M-V": 35.6, "PBE0-D3(BJ)": 36.5, "r²SCAN-D4": 38.0, "ωB97M(2)": 34.9}}, "starts_relaxed": {"by the learned potential": 22, "by DFT, until clearly higher": 10}, "in_PBE0-D3(BJ)": {"bonds_to_the_centre": [{"ligand": "H", "count": 1, "distances_Å": {"Mo–H": 1.649}, "bond_order": 0.9, "relaxed_force_constant_N_per_m": 235, "ligand's_intrinsic_charge_e": -0.1}, {"ligand": "Cl", "count": 3, "distances_Å": {"Mo–Cl": 2.226}, "bond_order": 1.01, "relaxed_force_constant_N_per_m": 276, "ligand's_intrinsic_charge_e": -0.3}], "angles_degrees": {"Cl–Mo–Cl": [118], "Cl–Mo–H": [98]}, "centre's_charge_e": {"intrinsic": 1.0, "Bader": 1.71}, "centre's_intrinsic_spin_population": 1.91, "dipole_moment_D": 0.4, "highest_filled_level_eV": -7.33, "orbital_gap_eV": 3.93, "zero_point_energy_kJ_per_mol": 26.8, "entropy_at_298_K_J_per_mol_K": 354, "strongest_harmonic_infrared_bands_[cm⁻¹,km/mol]": [[393, 2], [420, 12], [467, 238], [2017, 45]], "atoms_Å": "Mo 0.000 0.000 0.000; H -0.163 1.026 -1.281; Cl 1.378 1.246 1.227; Cl 0.857 -1.734 -1.103; Cl -2.143 -0.092 0.598"}}, {"species": "HCl", "name": "hydrogen chloride", "formula": "HCl", "smiles": "Cl", "spin": "singlet"}], "run_times": ["search over shapes, conformers and spins, with the learned potential OrbMol-v2, 4 runs (2 to 5 atoms): 9 to 20 s each on 4 vCPUs (AMD EPYC, Intel Xeon).", "PBE0-D3(BJ) relaxations and vibrations, in the DFT code, 4 runs (2 to 5 atoms): 3 to 2,318 s each on 4 vCPUs (AMD EPYC).", "single points in four functionals, with PBE0's charges and bond orders, in the DFT code, 7 runs (2 to 7 atoms): 8 to 194 s each on 4 vCPUs (AMD EPYC).", "PBE0 single points without and with spin–orbit coupling, in the DFT code, 5 runs (2 to 7 atoms): 3 to 99 s each on 4 vCPUs (AMD EPYC).", "CCSD(T) in a triple-zeta basis, and MP2 in a quadruple-zeta one, in the DFT code, 2 runs (5 atoms): 159 to 303 s each on 8 vCPUs (AMD EPYC).", "CCSD(T) in a triple-zeta basis, and MP2 in a quadruple-zeta one, in the DFT code, 2 runs (2 atoms): 3 s each on 4 vCPUs (AMD EPYC).", "search for the saddle point, with the learned potential OrbMol-v2 (7 atoms): 52 s on 4 vCPUs (AMD EPYC).", "PBE0-D3(BJ) saddle search and vibrations, in the DFT code (7 atoms): 1,009 s on 4 vCPUs (AMD EPYC).", "CCSD(T) in a triple-zeta basis, and MP2 in a quadruple-zeta one, in the DFT code (7 atoms): 213 s on 16 vCPUs (AMD EPYC)."]}